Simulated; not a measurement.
{"formula": "YAuGe", "space_group": "Imm2", "property": "band gap", "method": {"name": "HSE06, without phonons or spin–orbit coupling", "program": "dft", "known_error": "In our tests HSE06 closed several narrow gaps, of up to 0.3 eV, and an optical one of 0.75 eV. A zero can also be false where the real crystal has a lower symmetry."}, "caution": "The crystal's structure or ground state is in some doubt; see the notes after the results.", "structure": {"cell": {"a": 4.388, "b": 7.429, "c": 7.65}, "sites": [["Y", "2a", 0, 0, 0], ["Y", "2b", 0, 0.5, 0.0524], ["Au", "4d", 0, 0.2075, 0.3542], ["Ge", "4d", 0, 0.2561, 0.6868]], "relaxed_in": "r²SCAN", "starting_structure": "a calculated one from the Alexandria database"}, "values": {"band_gap_eV": 0.0, "band_gap_with_spin_orbit_eV": null}, "measured": ["Measured on YGeAu (P63mc): band gap 0 eV (a metal, no gap)."], "ground_state": {"method": "r²SCAN", "program": "dft", "energy_above_hull_meV_per_atom": 45, "band_gap_eV": 0.0, "band_gap_with_spin_orbit_eV": 0.0, "magnetic_order": "none"}, "notes_on_the_results": {"notes": ["HSE06 with spin–orbit coupling wasn't run, since so plain a metal would have no gap with it either.", "The remaining notes are on the crystal's structure and ground state.", "The crystal lies 45 meV per atom above another structure of this formula, a measured one (COD 1510171) in space group P6_3mc."]}, "run_times": {"this_property": ["HSE06 single point with band energies (6 atoms, 144 k-points, bands at 6 k-points): 85 s on 16 vCPUs (Intel Xeon)."]}}